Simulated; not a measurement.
{"formula": "Ba2Ag5In3", "space_group": "Ibam", "property": "plasma frequency and Fermi velocity", "method": {"name": "r²SCAN", "program": "The DFT code and BoltzTraP2 26.3.1", "known_error": "In our tests on 28 metals, its plasma frequencies missed the measured ones by 13% in the median and were mostly too high, most of all in the magnets Fe and FeSn, at 1.7 and 2.6 times the measured."}, "notes": ["BoltzTraP2 interpolated the bands from 4017 irreducible k-points. The sums over the Fermi surface are at 300 K, without spin–orbit coupling. The plasma frequency is Drude's, unscreened. All electrons are taken to have one mean free path λ, which isn't calculated. Correlations that make electrons heavier are left out."], "structure": {"cell": {"a": 11.395, "b": 13.644, "c": 6.783}, "sites": [["Ba", "8j", 0.2307, 0.1285, 0], ["Ag", "4a", 0, 0, 0.25], ["Ag", "8g", 0, 0.2862, 0.25], ["Ag", "8j", 0.1569, 0.3906, 0], ["In", "4b", 0.5, 0, 0.25], ["In", "8j", 0.0996, 0.8574, 0]], "relaxed_in": "r²SCAN", "starting_structure": "a calculated one from the Alexandria database"}, "values": {"plasma_frequency_eV": 3.11, "rms_fermi_velocity_1e5_m_per_s": 4.49, "resistivity_times_mean_free_path_1e-16_ohm_m2": 24.8, "lowest_plasma_frequency_eV": 2.77, "highest_plasma_frequency_eV": 3.37, "resistivity_times_mean_free_path_along_best_axis_1e-16_ohm_m2": 21.0, "resistivity_times_mean_free_path_along_worst_axis_1e-16_ohm_m2": 33.9}, "ground_state": {"method": "r²SCAN", "program": "dft", "energy_above_hull_meV_per_atom": 39, "magnetic_order": "none"}, "notes_on_the_results": {"notes": ["The plasma frequency is 3.37 eV along c, 3.16 along b and 2.77 along a, with a root mean square of 3.11. On their own k-mesh, these sums have 0.48 states per eV and atom at the Fermi level.", "The resistivity times λ is 21.0 × 10⁻¹⁶ Ω m² along c, 22.9 along b and 33.9 along a, with a harmonic mean of 24.8."]}, "run_times": {"this_property": ["r²SCAN single point with band energies, 16 runs (20 atoms, 96 k-points): from 22 s (bands at 192 k-points) to 4.1 min (bands at 803 k-points) on 16 vCPUs, summing to 29 min.", "BoltzTraP2, band interpolation and Boltzmann transport, 5 runs (20 atoms, 9 bands): from 3 s (31 irreducible k-points) to 12 s (1,408 irreducible k-points) on 4 vCPUs (Intel Xeon), summing to 25 s.", "BoltzTraP2, band interpolation and Boltzmann transport (20 atoms, 9 bands, 4,017 irreducible k-points): 52 s on 32 vCPUs (Intel Xeon).", "Together these used 8.2 vCPU-hours."]}}